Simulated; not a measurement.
{"step": "cyclo[C(C)CHCHC(CC)CHCH]* + O* → cyclo[C(C)CCHC(CC)CHCH]* + OH*", "face": "Ru(0001)", "about": "Part of a network of reactions for the thermal atomic layer deposition of Ru on itself. The slab was cut from the crystal at rev-vdW-DF2's lattice (a = 2.711, c = 4.276 Å), and is 6.4 Å thick, with its lowest 50% of atoms held. In rev-vdW-DF2's tests of this slab with Cl, CO and an adatom, a finer k-mesh than the energies' moved an energy of adsorption by up to 0.01 eV (0.5%), a wider cell (where the site was the same) by 0.01 eV (0.6%), and more held layers by 0.07 eV (3.3%), where the percentages are of those energies' mean size.", "method": "Plane-wave PAW DFT in our DFT code. rev-vdW-DF2 made the structures and vibrations, from starts that learned potentials proposed, and r²SCAN+rVV10, optB88-vdW and RPBE are single points on those structures. optB88-vdW is close kin to rev-vdW-DF2, so their agreement shows little, and RPBE has no dispersion, so it binds large fragments too weakly. A star marks what is adsorbed. Each fragment is alone in its cell on a clean face, where a film that grows is crowded and rough. Energies are electronic, with no zero-point energy unless they say so. The slab is Ru100, with its lowest 50 atoms held, in a cell of 1.59 nm² by 22.5 Å, with a dipole correction. Its k-mesh is 2×2 shifted for structures and 3×3 shifted for energies, which are extrapolated from a Gaussian smearing of 0.2 eV. Each energy had a search for lower electronic states. rev-vdW-DF2's also tested for a magnet, and the other methods have spin only where it found one. Wavenumbers are with the slab held still, so by the reduced mass the stretch of a bond to one of its atoms is too low, by up to about half where that atom is much the lighter. Reactants and products are each at their lowest found, and apart, from runs that aren't among those timed here. Atoms count as bonded within 1.22 times the sum of their covalent radii plus 0.1 Å, and hollows of different stacking aren't told apart.", "search": "The learned potential PET-MAD began 18 scans and 40 guesses with the bonds half made, and refined the lowest, which it also tried at 24 other places. Another learned potential climbed from 32 copies of the lowest tops. DFT tried 4 of the lowest paths, and a lower one may exist. Moves between sites and conformers are taken to be faster than the step. One calculator jumped between all these structures, which is the likely cause of any warning on its trajectory's energy.", "known_errors": ["Against 15 barriers of small molecules on Ru, Rh, Ir and NiAl, derived from measurements (three are those of functionals that match molecular beams, one of them RPBE), the mean absolute error was 0.41 eV (46% of the mean size) in rev-vdW-DF2, 0.50 (55%) in r²SCAN+rVV10, 0.35 (39%) in optB88-vdW and 0.16 (18%) in RPBE. On average rev-vdW-DF2 put the 7 from the gas 0.56 eV (77%) too low, the 5 splittings on the surface 0.29 eV (31%) too low and the 3 recombinations 0.28 eV (22%) too high. In rev-vdW-DF2, 29 differences between them of over 0.2 eV (0.87 on average) were 58% off, and 86% had the right sign. So rev-vdW-DF2 missed our pass mark (0.2 eV and 25%, with differences under 50% off and 85% right in sign). RPBE met it. Trends between faces are barely tested. No measured case had a halogen, a precursor or a large ligand, or was on Mo or a silicide.", "A random 162 steps were searched again on PET-MAD alone, about three times as hard and from another seed. In rev-vdW-DF2 its top was over 0.1 eV lower (about 14% of a typical barrier) in 24, and that much higher in 11. Only 10 of the lower ones were converged saddles that lead to the products, and those were at most 0.5 eV lower.", "As a test of the program alone, VASP made r²SCAN+rVV10 single points on the same structures for 1099 steps of smaller fragments without spin. Its barriers differed from our DFT code's by a mean 0.004 eV (0.6% of their mean size), and by at most 0.03."], "outcome": "The top is a saddle that was converged on DFT's forces, with a negative curvature along its mode. DFT relaxations from its two sides gave the structures before and after it. Those could stop at 0.05 eV/Å, so either may be a shelf and no true minimum.", "top_above_the_reactants_eV": {"rev-vdW-DF2": 1.96, "r²SCAN+rVV10": 2.07, "optB88-vdW": 1.98, "RPBE": 1.98, "range": "0.11 eV, 6% of their mean size (0.11 eV without RPBE)"}, "reaction_energy_eV": {"rev-vdW-DF2": 1.12, "r²SCAN+rVV10": 1.15, "optB88-vdW": 1.19, "RPBE": 1.16, "range": "0.07 eV, 6% of their mean size (0.07 eV without RPBE)", "signs": "agree"}, "rates": {"about": "By transition-state theory, at kT/h over the highest in free energy of the top and the two sides, with no tunnelling, diffusion or count of equivalent paths. Where two fragments meet, a constant is per site, and is to be multiplied by both coverages. The adsorbate's atoms vibrate harmonically on a rigid slab, with imaginary modes and those under 50 cm⁻¹ raised to that, which understates the entropy of what is loosely bound.", "°C": [200, 300, 400], "forward": {"rev-vdW-DF2_zero_point_change_to_the_top_eV": -0.09, "rev-vdW-DF2_prefactor_over_the_top_at_300_°C_per_s": "1.7e+13", "log10_rate_constant_per_s": {"rev-vdW-DF2": [-6.9, -3.3, -0.8], "r²SCAN+rVV10": [-8.0, -4.2, -1.5], "optB88-vdW": [-7.1, -3.4, -0.9], "RPBE": [-7.1, -3.5, -0.9], "range": [1.1, 0.9, 0.7], "range_without_RPBE": [1.1, 0.9, 0.7]}}, "backward": {"rev-vdW-DF2_zero_point_change_to_the_top_eV": -0.01, "rev-vdW-DF2_prefactor_over_the_top_at_300_°C_per_s": "4.0e+12", "log10_rate_constant_per_s": {"rev-vdW-DF2": [3.7, 5.3, 6.4], "r²SCAN+rVV10": [2.9, 4.6, 5.8], "optB88-vdW": [4.2, 5.7, 6.7], "RPBE": [3.9, 5.4, 6.5], "range": [1.3, 1.1, 0.9], "range_without_RPBE": [1.3, 1.1, 0.9]}}}, "in_rev-vdW-DF2": {"apart": {"cyclo[C(C)CHCHC(CC)CHCH]*": "C to 3 Ru (×3); C to 1 Ru (×6)", "O*": "O to 3 Ru", "cyclo[C(C)CCHC(CC)CHCH]*": "C to 3 Ru (×4); C to 1 Ru (×4)", "OH*": "O to 3 Ru"}, "along_the_path": {"before": {"eV_against_the_top_on_the_structures_mesh": -1.64, "parting_C6–H7_Å": 1.09, "forming_H7–O14_Å": 2.21, "bonded": "C to 3 Ru (×3); C to 1 Ru (×6); O to 3 Ru"}, "top": {"eV_against_the_top_on_the_structures_mesh": 0.0, "parting_C6–H7_Å": 2.46, "forming_H7–O14_Å": 0.98, "bonded": "C to 3 Ru (×3); C to 1 Ru (×6); O to 3 Ru"}, "after": {"eV_against_the_top_on_the_structures_mesh": 0.0, "parting_C6–H7_Å": 2.8, "forming_H7–O14_Å": 0.98, "bonded": "C to 3 Ru (×3); C to 1 Ru (×6); O to 3 Ru"}}, "at_the_top": {"bonds_to_the_slab_Å": {"C1–Ru(s)": [2.01, 2.16, 2.16], "C2–Ru(s)": [2.16, 2.31, 2.42], "C3–Ru(s)": [2.23], "C4–Ru(s)": [2.26], "C6–Ru(s)": [2.02], "C8–Ru(s)": [2.19], "C9–Ru(s)": [2.02, 2.04, 2.06], "C10–Ru(s)": [2.33], "C12–Ru(s)": [2.26], "O14–Ru(s)": [2.15, 2.15, 2.23]}, "own_bonds_Å": {"C1–C2": 1.37, "C2–C3": 1.46, "C3–C4": 1.48, "C4–C6": 1.41, "C6–C8": 1.44, "C8–C9": 1.48, "C8–C10": 1.45, "C3–C12": 1.44, "C10–C12": 1.48}, "bader_charge_e": -2.15, "bader_charges_e": {"C1": -0.41, "C2": -0.34, "C3": -0.03, "C4": -0.09, "C6": -0.24, "C8": -0.04, "C9": -0.51, "C10": -0.1, "C12": -0.1, "O14": -1.07}, "work_function_eV": {"clean": 5.29, "with_it": 4.8}, "d_band_centre_of_the_bonded_atoms_when_clean_eV": -1.46, "largest_move_of_a_slab_atom_Å": 0.19, "wavenumbers_cm-1": "141i 155 179 228 250 287 315 320 338 389 404 417 458 481 498 517 529 530 563 574 593 632 701 762 775 795 831 907 992 1029 1096 1145 1224 1248 1296 1341 1382 1439 3048 3058 3070 3485", "structure_Å": "C1 0.00 0.00 1.45; C2 -0.09 1.35 1.68; C3 0.52 2.58 2.14; C4 2.00 2.61 2.24; H5 2.51 1.74 2.66; C6 2.65 3.85 2.04; H7 4.99 4.50 2.43; C8 2.00 5.14 2.05; C9 2.66 6.23 1.28; C10 0.57 5.12 2.25; H11 0.05 6.01 2.61; C12 -0.17 3.84 2.24; H13 -1.21 3.86 2.57; O14 5.42 4.65 1.56; Ru(s) -1.49 0.83 0.11; Ru(s) -0.03 -1.51 0.12; Ru(s) 1.38 0.79 -0.01; Ru(s) -0.07 3.17 0.08; Ru(s) 2.75 3.11 0.17; Ru(s) 1.22 5.48 0.03; Ru(s) 4.13 5.48 0.06; Ru(s) 2.66 7.87 0.12; Ru(s) 5.41 3.17 0.01; Ru(s) 6.76 5.52 0.01"}}, "notes": ["Whatever has over nine atoms other than H is in a wider cell than the rest. Each energy is taken against its own cell's clean slab."], "run_times": ["a search for a fragment's poses with the learned potential PET-MAD (113 atoms): 1,024 s on 16 vCPUs (AMD EPYC).", "a search for a step's saddles with the learned potential PET-MAD (114 atoms): 1,812 s on 16 vCPUs (AMD EPYC).", "rev-vdW-DF2 search for a saddle and its ends in our DFT code, with the learned potential PET-MAD choosing the steps, 2 runs (114 atoms): 992 to 1,746 s each on 16 vCPUs (AMD EPYC).", "rev-vdW-DF2 relaxation of a slab in our DFT code (100 atoms): 82 s on 16 vCPUs (AMD EPYC).", "rev-vdW-DF2 single point on a slab in our DFT code, with a search for lower electronic states, 3 runs (100 to 114 atoms): 38 to 1,116 s each on 16 vCPUs (AMD EPYC).", "r²SCAN+rVV10 single point on a slab in our DFT code, with a search for lower electronic states, 2 runs (100 to 114 atoms): 295 to 439 s each on 16 vCPUs (AMD EPYC).", "optB88-vdW single point on a slab in our DFT code, with a search for lower electronic states, 2 runs (100 to 114 atoms): 97 to 146 s each on 16 vCPUs (AMD EPYC).", "RPBE single point on a slab in our DFT code, with a search for lower electronic states, 2 runs (100 to 114 atoms): 71 to 79 s each on 16 vCPUs (AMD EPYC).", "searches for saddles and their ends with a learned potential, and not DFT (114 atoms): 20 s on one shared H100.", "rev-vdW-DF2 force constants of an adsorbate by finite differences in our DFT code, 3 runs (114 atoms): 1,219 to 1,547 s each on 16 vCPUs (AMD EPYC)."]}